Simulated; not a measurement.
{"film": "amorphous In–Ga–Zn oxide (In:Ga:Zn = 3:1:1)", "defect": "one added F", "series": "Added F atoms in amorphous In–Ga–Zn oxide (In:Ga:Zn = 3:1:1), from site to site", "method": "Plane-wave PAW DFT in our DFT code, at the one k-point (¼, ¼, ¼) and at the film's own fixed lattice. r²SCAN found the structures, with the middle of a smooth cutoff at 330 eV in the searches and then at 540 eV. HSE06, DD-PBE0 and HISS are single points at those structures, at 510 eV. DD-PBE0 has 1/ε∞ = 0.26 of exact exchange, by the film's calculated ε∞, and HISS is a double range-separated hybrid. An even number of electrons was relaxed without spin, and then tested for a lower magnetic state in r²SCAN, but not in the hybrids. \"HSE06, relaxed\" is no single point, but has each structure converged again in HSE06. At each charge DFT relaxed starting structures about the site. Where a first round of those gave a form of the wanted sort, with an even number of electrons, a learned potential proposed more. The lowest form of that sort was taken, which needn't be the lowest in the cell. Where hops were searched, it then settled, step by step, into any lower minimum that it reaches with its charge kept, either over less than 0.2 eV or, if that minimum is no hop away, by a way no higher than its lowest hop. The film wasn't annealed about it. Only the ion F⁻ was searched, between the film's atoms or in the place of an O that it pushes out. The first starts lay within about 3.5 Å of the chosen O, and were followed wherever they relaxed to. A formation energy has the Fermi level at the same method's conduction edge, counts F from ½F₂ at rest, and has Kumagai and Oba's correction for a charge's images. The edges are from a 2×2×2 mesh through Γ. Electrons that spread over more than a quarter of the atoms are the band's, and give no value. Atoms' charges and spins, lengths and harmonic wavenumbers are r²SCAN's, the last with all but the defect's own atoms held. A free energy adds the ideal gases, those atoms' modes and an O₂'s spin states, less the chosen O's three modes for each O of the film that those atoms include or replace, and no other change in the film's vibrations or edges. To see whether the glass itself had relaxed, each of r²SCAN's forms was undone and relaxed, which can miss a gain. A form one hop away wasn't, and may include one. It's the end of a hop that was recorded, and others may end lower. In, Ga and Zn count as bonded to O, F or N within 2.65, 2.35 and 2.5 Å, and to Cl within 0.35 more. Two anions are bonded within 2.1 Å, or 2.3 with Cl. A metal's count of O leaves out an added O₂. Its bond to O is broken or made if it passes that length by 0.15 Å on both sides. Coordinates are in Å from the middle of the defect's anions, or from the O that has most of a lone hole, as are a form's distances to the chosen site and to other forms. The film's change leaves out any atom that is added or taken out, with its bonds.", "film's_making": "The film is modelled by 8 cubic, periodic and stoichiometric cells of 168 atoms, with no surface and no hydrogen of their own. A learned potential cooled each from a melt, at 10 K/ps from 1,900 to 700 K, at no pressure. r²SCAN relaxed the cells to zero pressure, though a cube keeps a shear stress of about 1 GPa, and aged them: it put a vacancy (neutral, and +2) or a proton at each O, or a hydride beside each metal atom, relaxed, undid that and relaxed again, and kept any form that was over 0.04 eV lower with no O–O or metal–metal bond. A wider search can still find lower ones. A sputtered or ALD film isn't made so, and its structure may differ.", "known_errors": "At 30 sites of ten such defects in three compositions, r²SCAN's search was repeated with up to twice the starts and other random shakes. Of their 55 forms, 51 kept their energy within 0.05 eV. The other four differed by 0.3 to 0.5 eV (20 to 35% of r²SCAN's mean gap), two each way, so a search can miss a lower form. In cells four times as large, relaxed again in r²SCAN at the lower cutoff and with no new search, 55 formation energies moved by 0.13 eV, and 39 levels by 0.12 (root mean squares; both about 9% of that gap). Those of charged added O, of two holes and of two trapped electrons moved by up to 0.5. At the same structures, 16 r²SCAN levels differed in VASP by 0.04 eV, and 47 formation energies by 0.08 (root mean squares; 3 and 6% of that gap).", "lab_check": "No energy or level of this defect in an amorphous film was compared with a measurement, so those and their trends with composition are unchecked. In crystals, the enthalpies of making ZnF₂ and GaF₃ from their metals' oxides and F₂, with O₂ given off, were compared with measured ones, at 298 K and with r²SCAN's harmonic modes. HSE06's were 2.5% off (0.05 eV for each F; a root mean square), within our bar of 0.2 eV, r²SCAN's and DD-PBE0's 3%, and HISS's 6%. HSE06's gap of amorphous InGaZnO₄ is 21% under measured ones, and DD-PBE0's and HISS's are 8 to 9% over.", "cell": {"atoms": "In42 Ga14 Zn14 O98", "side_Å": 13.04, "film's_density_g/cm³": 6.27}, "site": "cell 6, site 84, an O that was chosen at random, apart from its cell's others", "cell's_gap_eV": {"r²SCAN": 1.22, "HSE06": 2.29, "DD-PBE0": 3.08, "HISS": 3.23, "HSE06, relaxed": 2.36}, "calculated_static_permittivity_in_the_correction": 13.9, "charges": [{"charge": "−1", "starting_structures": "45", "it_is": "a fluoride ion", "its_anions": [{"atom": "F", "its_metals_(and_how_many_O_each_has)": "In at 2.11 Å (5 O), In at 2.30 Å (6 O)", "Bader_charge_e": -0.8}], "from_the_chosen_site_Å": 3.63, "film's_change": {"furthest_move": "O by 0.51 Å", "move_over_0.5_Å": "1 O", "bonds_broken": "1 Ga–O"}, "atoms_within_3.5_Å_xyz": "F 0.00 0.00 0.00; In -1.07 1.80 -0.24; In 2.28 0.33 0.02; O 1.06 2.27 0.23; O 1.83 -1.39 -1.09; O -1.06 -1.21 1.99; Ga 0.33 -1.44 -2.20; O -1.08 -2.17 -1.18; In 0.11 0.35 2.67; Ga -0.94 -2.50 0.68; O 2.05 -0.18 2.08; O 0.41 0.24 -2.91; O -2.86 0.59 -0.44; O -1.02 2.03 1.97", "its_own_atoms'_wavenumbers_cm⁻¹": [404, 306, 195], "formation_energy_eV": {"r²SCAN": -2.55, "HSE06": -2.61, "DD-PBE0": -2.99, "HISS": -3.48, "HSE06, relaxed": -2.63}, "of_which_the_images'_correction_in_r²SCAN_eV": 0.06, "to_add_for_a_free_energy_eV": {"against": "1 bar of F₂", "100 °C": 0.33, "250 °C": 0.45}}], "note_on_the_runs": "A run of rough relaxations has up to four, with the time of all and the steps of the longest.", "run_times": ["rough r²SCAN relaxations of a search, in our DFT code, 13 runs (168 to 169 atoms): 116 to 841 s each on 4 vCPUs (AMD EPYC, Intel Xeon).", "relaxations with a learned potential, and not DFT (169 atoms): 7 s on one shared H100.", "r²SCAN relaxation and single point, in our DFT code, 2 runs (168 to 169 atoms): 197 to 227 s each on 8 vCPUs (AMD EPYC).", "single points in HSE06, DD-PBE0, HISS, with the search for lower states, in our DFT code (169 atoms): 43 s on one H100.", "HSE06 relaxation and single point, in our DFT code (169 atoms): 30 s on one H100.", "r²SCAN force constants by finite differences, in our DFT code, 2 runs (168 to 169 atoms): 227 to 233 s each on 8 vCPUs (AMD EPYC).", "the molecule F₂ in each method, with its modes, in our DFT code (2 atoms): 148 s on 8 vCPUs (AMD EPYC).", "rough r²SCAN relaxations of a search, in our DFT code (168 atoms): 49 s on 8 vCPUs (AMD EPYC).", "single points in HSE06, DD-PBE0, HISS, with the search for lower states, in our DFT code (168 atoms): 42 s on one H200.", "HSE06 relaxation and single point, in our DFT code (168 atoms): 29 s on one H200.", "single points in r²SCAN, HSE06, DD-PBE0, HISS, with the search for lower states, in our DFT code (168 atoms): 120 s on one H200.", "single points in HSE06, with the search for lower states, in our DFT code (168 atoms): 41 s on one H200."]}